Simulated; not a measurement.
{"formula": "La2O2(SO4)", "space_group": "C2/c", "property": "sound speeds, the Debye temperature, and rough estimates of the thermal conductivity", "method": {"name": "Christoffel's equation for sound, starting from the crystal as relaxed in optB88-vdW", "program": "VASP 6.6.1", "run_in": "optB88-vdW", "by_quantity": ["Debye temperature, longitudinal speed of sound, transverse speed of sound: optB88-vdW, from the elastic constants"], "in_general": "The elastic constants, from strained cells in the ground state's own method, give the speeds and the Debye temperature. Cahill's model gives the conductivity of a glass, and Slack's formula a rough one for the crystal, with no scattering calculated and the anharmonicity guessed from Poisson's ratio. In our test on 51 measured crystals, with r²SCAN's elastic constants, Slack's was typically off by a factor of 2.6, either way. The ground state's own program gives the stresses. Our own scripts fit the elastic constants to them, and apply the published formulas."}, "structure": {"cell": {"a": 14.401, "b": 4.295, "c": 8.405, "beta": 107.1}, "sites": [["La", "8f", 0.1673, 0.0062, 0.0836], ["S", "4e", 0, 0.4435, 0.25], ["O", "8f", 0.001, 0.2384, 0.3953], ["O", "8f", 0.0898, 0.3632, 0.7936], ["O", "8f", 0.247, 0.4865, 0.6235]], "relaxed_in": "optB88-vdW", "starting_structure": "a calculated one from the Materials Project"}, "values": {"longitudinal_sound_speed_of_a_polycrystal_in_km/s": 5.53, "shear_sound_speed_of_a_polycrystal_in_km/s": 2.78, "Debye_mean_of_the_sound_speeds_in_km/s": 3.1, "highest_sound_speed_in_any_direction_in_km/s": 5.8, "lowest_sound_speed_in_any_direction_in_km/s": 2.38, "acoustic_impedance_of_a_polycrystal_in_MRayl": 30.0, "Debye_temperature_from_the_elastic_constants_in_K": 385, "least_lattice_thermal_conductivity_at_300_K_by_Cahill's_model_in_W/(m_K)": 0.94, "lattice_thermal_conductivity_at_300_K_by_Slack's_formula_in_W/(m_K)": 2.3}, "notes_on_the_results": {"notes": ["Sound, from the elastic constants by VASP's optB88-vdW: in a polycrystal 5.53 km/s lengthwise and 2.78 in shear, from a bulk modulus of 110 GPa, a shear modulus of 41.9 GPa and a density of 5.43 g/cm³. Its acoustic impedance is 30.0 MRayl.", "The three waves' speeds in km/s are 5.41, 2.78 and 2.51 along a; 5.49, 3.41 and 2.46 along b; 5.46, 3.41 and 2.98 along c. Over all directions they range from 2.38 to 5.80.", "Debye temperature: 385 K, from a mean speed of 3.10 km/s, which is over the single crystal's directions and weights the slowest waves most.", "Cahill's model gives 0.94 W/(m K) at 300 K for the conductivity that its lattice would have as a glass, which is roughly the least that it could have.", "Slack's formula gives 2.3 W/(m K) at 300 K, for 18 atoms in the primitive cell and a Grüneisen parameter of 1.98, which is only guessed from Poisson's ratio, 0.33. No scattering of phonons was calculated."]}, "run_times": {"this_calculation": ["The learned potential PET-OMat, finite-difference Hessian to precondition DFT's relaxation, 9 runs (18 atoms): 13 to 17 s each on 4 vCPUs (AMD EPYC), summing to 2.2 min.", "VASP, optB88-vdW relaxation in a fixed cell for the elastic constants, 9 runs (18 atoms, 80 k-points): from 2.9 min (2 steps) to 13 min (4 steps) on 32 vCPUs, summing to 62 min.", "Together these used 33 vCPU-hours."]}}